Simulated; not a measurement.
{"film": "amorphous SiO₂ of low density", "guest": "Sb", "charge": "0", "method": "Plane-wave PAW DFT in our DFT code, at Γ, in fixed periodic cells with one added atom of the guest. Many starts were proposed by a learned potential, and r²SCAN found every structure here, with a cutoff of 330 eV, coarse grids and a held total spin. Energies are single points at those structures, with a free spin and the program's search for lower electronic states, in r²SCAN, r²SCAN+rVV10 and PBEsol at 570 eV, and in HSE06 and DD-PBE0 at 510 eV. (The cutoffs are smooth, and the program's warnings quote their upper ends, 10% higher.) Another method may prefer another site, spin or path than r²SCAN's. DD-PBE0 is PBE0 with 1/ε∞ of exact exchange, here 0.51. A full shell with a wide gap was tested for a magnetic state only in r²SCAN. There is no spin–orbit coupling, and no thermal or zero-point term. A cell's highest filled and lowest empty Kohn–Sham levels are given where they lie at the guest, shifted for its images, which can put them outside the gap.", "cells": "The film is modelled by 5 periodic cells, with no surface, which were chosen from 12 for a low energy and a wide gap. Each was built from chosen groups, with no dangling bond, by Wooten, Winer and Weaire's bond switching on our own rough springs, at a chosen 1.8 g/cm³, so its chemistry is assumed, and a deposited film has more defects. The learned potential PET-MAD-S 1.6 then relaxed each, with or without a brief anneal, and kept whichever of 60 or more local disturbances lowered it, and r²SCAN+rVV10 relaxed it to zero stress. This record uses 2 of them.", "check_against_measurements": "This film and charge haven't been checked. In the method's main check, which it missed, singly charged ions' barriers in SiO₂ and As₂Se₃ were about a quarter too low. Six looser comparisons were from 56% too low to 31% too high, and four disputed or doubtful measurements were missed by factors of 2 to 9.", "known_errors": "Cells' barriers scatter by a median 21% of their mean. A missed chain leaves a barrier too high, and a missed site too low. Searched twice as hard from another seed, 11 barriers under 2.8 eV moved by a mean of 7% (37% at worst). Higher ones are usually too high: 11 moved by a mean of 12% (39% at worst), mostly downwards. The RPA, at r²SCAN's structures, differed from 113 full shells' barriers by a mean of 4%, and VASP's r²SCAN from 14 barriers by 1%. In cells four times as large, 9 barriers at charge +1 moved by a mean of 1.4%, and 3 other saddles weren't found again. Real films have rarer and deeper traps, and other defects, than a few small cells do.", "film_alone": {"atoms_in_a_cell": {"Si": 36, "O": 72}, "density_g_per_cm3": 1.97, "r²SCAN_permittivity_at_Γ_as_a_median_of_three_cells": {"static": 3.31, "optical": 1.98}, "gap_at_Γ_eV": {"r²SCAN": 6.48, "r²SCAN+rVV10": 6.36, "PBEsol": 5.73, "HSE06": 7.53, "DD-PBE0": 10.99}}, "definitions": "A cell's barrier is the highest top on the lowest chain of hops found that takes the guest from its lowest site to a site at least 10 Å away, and counts from the lowest site. The search, in r²SCAN, pulled the guest from the low sites in many directions, ran elastic bands between some of them, converged the saddles that mattered, and relaxed to both sides of each. The other methods were run only at the first site and r²SCAN's one or two highest tops, so they can miss their own highest. It's that atom's own barrier, with no field and no other defect. The charge is the whole cell's, and the barrier has no correction for its images. The film's strain energy is that of its atoms as they stand, with the guest taken away, over the untouched film. Its lasting change compares the last site with the first, each emptied and relaxed. Two of the film's atoms count as bonded up to 0.33 Å over their covalent radii's sum, unless both are Si, Ge, B or P and they share two or more N, O or C neighbours. A bond is listed as broken or made only if their distance also changes by over 0.5 Å, and a metal's contacts with metals, Si or Ge aren't listed.", "this_charge's_mean_energy_over_the_stablest_at_mid-gap_eV": {"r²SCAN": 0.0, "HSE06": 0.0}, "mean_barrier_eV": {"r²SCAN": 0.73, "r²SCAN+rVV10": 0.69, "PBEsol": 0.6, "HSE06": 0.79, "DD-PBE0": 0.75}, "methods_spread_percent_of_r²SCAN's": 26, "methods_agree_on_the_cells'_order": true, "rates": {"about": "log₁₀ of the rate a second of such a move, from each method's mean barrier, with an assumed prefactor of 10¹³ a second, no field, and the film and the charge unchanged. An error of 0.2 eV is 1.5 powers of ten at 400 °C.", "100 °C": {"r²SCAN": 3.1, "r²SCAN+rVV10": 3.7, "PBEsol": 4.9, "HSE06": 2.3, "DD-PBE0": 2.9, "r²SCAN's_slowest_and_fastest_cells": [2.1, 4.1]}, "400 °C": {"r²SCAN": 7.5, "r²SCAN+rVV10": 7.8, "PBEsol": 8.5, "HSE06": 7.1, "DD-PBE0": 7.4, "r²SCAN's_slowest_and_fastest_cells": [6.9, 8.1]}}, "by_cell": {"cell 1": {"search": "161 pulls and 4 bands met 24 sites and 3 converged saddles, in 4,305 force calls, of which the last 3,595 gained little or nothing.", "barrier_eV": {"r²SCAN": 0.81, "r²SCAN+rVV10": 0.76, "PBEsol": 0.67, "HSE06": 0.87, "DD-PBE0": 0.82}, "r²SCAN": {"lowest_site": {"film's_bonds_changed": "none", "neighbours_Å": "none (the nearest is O at 3.76)", "guest's_Bader_charge_e": 0.08, "cell's_moment_μB": 3.0, "guest's_Hirshfeld_moment_μB": 2.66, "highest_filled_level": {"over_the_film's_valence_edge_eV": 2.91, "share_on_the_guest": 0.85}, "lowest_empty_level": {"over_the_film's_valence_edge_eV": 5.34, "share_on_the_guest": 0.77}, "film's_strain_energy_eV": 0.0, "atoms_within_3.6_Å_of_the_guest_xyz": ""}, "highest_top": {"distance_from_the_lowest_site_Å": 2.8, "film's_bonds_changed_since_then": "none", "neighbours_Å": "none (the nearest is O at 2.97)", "guest's_Bader_charge_e": 0.11, "cell's_moment_μB": 3.0, "guest's_Hirshfeld_moment_μB": 2.45, "highest_filled_level": {"over_the_film's_valence_edge_eV": 3.74, "share_on_the_guest": 0.71}, "lowest_empty_level": {"over_the_film's_valence_edge_eV": 5.37, "share_on_the_guest": 0.8}, "film's_strain_energy_eV": 0.2, "atoms_within_3.6_Å_of_the_guest_xyz": "O -2.64 1.16 -0.74; O 1.85 -1.53 -1.86; O 2.24 -2.15 0.66; O 1.84 -0.33 2.60; O -1.86 2.13 1.60; O 0.50 1.91 2.86; O 0.49 -0.02 -3.50"}, "hops": [{"top_eV": 0.81, "neighbours_at_the_top_Å": "none (the nearest is O at 2.97)", "next_site_eV": 0.08, "neighbours_there_Å": "none (the nearest is O at 3.36)", "guest_moves_Å": 5.6, "film's_largest_move_Å": 0.1}, {"top_eV": 0.24, "neighbours_at_the_top_Å": "none (the nearest is O at 3.15)", "next_site_eV": 0.02, "neighbours_there_Å": "none (the nearest is O at 4.02)", "guest_moves_Å": 5.5, "film's_largest_move_Å": 0.1}, {"top_eV": 0.1, "top_is": "the highest point of a pull or a band, as no saddle converged", "neighbours_at_the_top_Å": "none (the nearest is O at 3.17)", "next_site_eV": 0.02, "neighbours_there_Å": "none (the nearest is O at 3.63)", "guest_moves_Å": 3.1, "film's_largest_move_Å": 0.1}], "film's_bonds_changed_at_the_end": "none", "lasting_change_in_the_film_eV": 0.0}}, "cell 2": {"search": "167 pulls and 1 bands met 24 sites and 2 converged saddles, in 3,938 force calls, of which the last 3,597 gained little or nothing.", "barrier_eV": {"r²SCAN": 0.66, "r²SCAN+rVV10": 0.62, "PBEsol": 0.52, "HSE06": 0.71, "DD-PBE0": 0.67}, "r²SCAN": {"lowest_site": {"film's_bonds_changed": "none", "neighbours_Å": "none (the nearest is O at 3.67)", "guest's_Bader_charge_e": 0.07, "cell's_moment_μB": 3.0, "guest's_Hirshfeld_moment_μB": 2.72, "highest_filled_level": {"over_the_film's_valence_edge_eV": 2.72, "share_on_the_guest": 0.86}, "lowest_empty_level": {"over_the_film's_valence_edge_eV": 5.2, "share_on_the_guest": 0.83}, "film's_strain_energy_eV": 0.0, "atoms_within_3.6_Å_of_the_guest_xyz": ""}, "highest_top": {"distance_from_the_lowest_site_Å": 8.5, "film's_bonds_changed_since_then": "none", "neighbours_Å": "none (the nearest is O at 3.07)", "guest's_Bader_charge_e": 0.11, "cell's_moment_μB": 3.0, "guest's_Hirshfeld_moment_μB": 2.5, "highest_filled_level": {"over_the_film's_valence_edge_eV": 3.54, "share_on_the_guest": 0.72}, "lowest_empty_level": {"over_the_film's_valence_edge_eV": 5.45, "share_on_the_guest": 0.79}, "film's_strain_energy_eV": 0.15, "atoms_within_3.6_Å_of_the_guest_xyz": "O -1.09 -2.55 -1.32; O -0.96 2.91 0.63; O 1.54 -2.73 -0.50; O 2.81 1.50 0.50; O -2.39 1.16 1.95; Si 0.13 -3.47 -0.79; O 1.26 3.24 -0.76"}, "hops": [{"top_eV": 0.66, "neighbours_at_the_top_Å": "none (the nearest is O at 3.07)", "next_site_eV": 0.0, "neighbours_there_Å": "none (the nearest is O at 3.67)", "guest_moves_Å": 12.5, "film's_largest_move_Å": 0.0, "lesser_sites_passed": 6}], "film's_bonds_changed_at_the_end": "none", "lasting_change_in_the_film_eV": 0.0}}}, "run_times": ["further relaxations at one charge, in r²SCAN at the searches' cutoff, in our DFT code, 2 runs (109 atoms): 140 to 152 s each on one H100.", "a stretch of the search for hops, in r²SCAN at the searches' cutoff, in our DFT code, 2 runs (109 atoms): 697 to 784 s each on one H100.", "single points in r²SCAN, with the search for lower states, in our DFT code, 4 runs (108 to 109 atoms): 90 to 819 s each on 8 vCPUs (AMD EPYC 9755).", "single points in r²SCAN, then r²SCAN+rVV10, then PBEsol, with the search for lower states, in our DFT code, 4 runs (109 atoms): 276 to 554 s each on 8 vCPUs (AMD EPYC 9755).", "single points in HSE06, then DD-PBE0, with the search for lower states, in our DFT code, 4 runs (109 atoms): 29 to 38 s each on one H100.", "relaxations of the film with the guest taken out, in r²SCAN at the searches' cutoff, in our DFT code, 2 runs (108 atoms): 40 to 56 s each on 4 vCPUs (AMD EPYC 9755)."]}